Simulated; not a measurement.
{"formula": "Y7GaS5", "space_group": "Cmcm", "property": "band gap", "method": {"name": "HSE06, without phonons or spin–orbit coupling", "program": "dft", "known_error": "In our tests HSE06 closed several narrow gaps, of up to 0.3 eV, and an optical one of 0.75 eV. A zero can also be false where the real crystal has a lower symmetry."}, "notes": ["The calculation keeps the crystal's symmetry, so it could miss a gap that needs orbitals or charges to order, or atoms to pair."], "values": {"band_gap_eV": 0.0}, "structure": {"cell": {"a": 3.9, "b": 12.955, "c": 23.322}, "sites": [["Y", "4c", 0, 0.4738, 0.25], ["Y", "8f", 0, 0.0933, 0.612], ["Y", "8f", 0, 0.1826, 0.1763], ["Y", "8f", 0, 0.3619, 0.5361], ["Ga", "4c", 0, 0.8042, 0.25], ["S", "4a", 0, 0, 0], ["S", "8f", 0, 0.274, 0.0709], ["S", "8f", 0, 0.4534, 0.6405]], "relaxed_in": "r²SCAN", "starting_structure": "a guess, made by putting other elements into another crystal's structure, and relaxing or resizing it with learned potentials"}, "ground_state": {"method": "r²SCAN", "program": "dft", "energy_above_hull_meV_per_atom": 3, "band_gap_eV": 0.0, "magnetic_order": "none"}, "run_times": {"this_property": ["HSE06 single point with band energies (26 atoms, 20 k-points, bands at 12 k-points): 34 s on 32 vCPUs (Intel Xeon)."]}}